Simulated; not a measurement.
{"material": "amorphous Co₆₁Cr₂₆Zr₁₃", "nominal_atomic_percent": {"Co": 61.0, "Cr": 26.0, "Zr": 13.0}, "how_its_cells_were_made": "The learned potential PET-OMat-S 1.0 cooled 4 melts of about 100 atoms (starting temperature 1600 to 1800 K) at 13 to 14 K/ps, with its pressure corrected to DFT's, to 45% of their starting temperature, and then to 300 K in a few ps. VASP, in r²SCAN at one k-point, with collinear spin from a ferromagnetic start, then relaxed each glass's atoms and volume at 0 K. So fast a quench leaves more disorder than a real glass has, and the composition may really crystallise or unmix.", "cell": "Number 4 of 4. One cell's values scatter about the glass's.", "atoms_in_the_cell": {"Co": 62, "Cr": 26, "Zr": 13}, "structure": {"method": "A learned potential's quench, relaxed in r²SCAN by VASP.", "cubic_cell_side_angstrom": 10.935, "positions_angstrom": {"Co": [[1.81, 7.4, 10.5], [6.11, 2.35, 8.31], [7.05, 6.44, 5.93], [10.2, 9.83, 4.78], [1.14, 7.08, 2.27], [7.99, 6.66, 8.18], [4.84, 4.71, 8.45], [1.54, 8.96, 3.61], [6.82, 9.42, 0.17], [2.18, 8.22, 7.9], [2.69, 3.61, 7.95], [6.07, 0.25, 3.7], [9.97, 5.93, 2.28], [8.77, 8.54, 9.81], [3.09, 5.99, 7.45], [6.61, 8.73, 6.39], [9.68, 9.91, 0.55], [0.49, 10.1, 7.34], [7.2, 5.38, 0.92], [6.91, 0.5, 1.34], [6.96, 4.75, 9.38], [9.89, 10.91, 8.76], [10.67, 7.35, 4.54], [0.33, 0.52, 10.73], [9.52, 0.66, 6.4], [0.14, 5.11, 4.72], [2.33, 6.62, 4.22], [4.84, 5.48, 5.91], [4.41, 9.03, 10.59], [5.07, 9.94, 1.77], [8.03, 4.43, 2.7], [7.73, 10.48, 5.22], [9.55, 4.08, 0.62], [9.45, 1.26, 4.21], [5.7, 3.89, 2.28], [5.57, 6.88, 7.73], [3.7, 1.57, 8.16], [3.14, 3.55, 1.06], [5.97, 8.94, 3.75], [0.6, 2.7, 4.95], [4.45, 2.92, 10.03], [5.0, 2.25, 4.19], [9.3, 1.51, 1.28], [3.76, 8.04, 3.0], [9.54, 6.07, 6.49], [6.74, 9.13, 8.73], [1.14, 6.57, 6.3], [6.54, 4.1, 4.67], [0.96, 0.4, 5.2], [10.55, 7.67, 0.44], [0.5, 4.42, 7.08], [7.06, 1.88, 5.83], [2.22, 2.22, 9.97], [4.44, 8.89, 8.17], [6.93, 4.39, 7.06], [9.97, 2.24, 10.01], [0.21, 9.16, 9.62], [7.58, 0.02, 7.63], [2.79, 0.97, 0.96], [0.46, 3.99, 9.44], [2.81, 10.43, 6.67], [5.23, 7.52, 1.32]], "Cr": [[3.91, 6.93, 9.66], [7.55, 2.15, 3.22], [8.99, 6.08, 10.47], [4.86, 1.7, 1.83], [6.4, 7.05, 10.12], [2.46, 2.35, 3.18], [0.8, 2.79, 0.9], [2.69, 4.87, 9.95], [10.29, 8.65, 2.62], [4.82, 3.16, 6.42], [9.25, 4.31, 8.42], [3.95, 4.59, 3.71], [6.06, 6.3, 3.48], [8.42, 2.21, 8.2], [8.26, 8.22, 4.39], [5.04, 5.05, 0.21], [3.19, 6.1, 1.38], [8.61, 5.92, 4.24], [0.73, 5.33, 0.57], [8.08, 0.41, 10.13], [2.91, 1.88, 5.81], [1.32, 8.82, 5.74], [1.52, 4.6, 2.85], [8.5, 10.38, 2.78], [10.26, 3.3, 2.87], [2.41, 4.38, 5.53]], "Zr": [[0.16, 6.57, 8.74], [2.21, 9.28, 1.14], [5.23, 0.15, 6.52], [4.14, 8.0, 5.61], [2.44, 10.52, 9.26], [0.64, 1.84, 7.67], [5.34, 0.39, 9.99], [7.88, 7.73, 1.66], [9.13, 3.46, 5.65], [9.25, 8.74, 7.0], [0.38, 0.44, 2.6], [3.41, 10.72, 3.84], [7.22, 2.83, 0.15]]}}, "density": {"method": "The volume that VASP's r²SCAN gave after the learned potential's quench.", "known_error": "Against 31 measured amorphous metals it was 3% high on average, and its root-mean-square error in a change was 9%.", "g_per_cm3": 7.86}}